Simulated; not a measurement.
{"formula": "CsScIn2I6", "space_group": "R3", "property": "Bader charges", "method": {"name": "r²SCAN+rVV10, with Bader's analysis of the density", "program": "our DFT code", "known_error": "In our tests on over 100 crystals, our DFT code's and VASP's mean charges of an element differed by 0.01 e in the median, and by about 0.3 e at most, in perchlorates, where our DFT code's match a calculation with all the electrons."}, "notes": ["A Bader charge is not an oxidation state: in a salt it's usually smaller, and in an alloy it also counts how the atoms share the space.", "Our own script averages the atoms' charges, and gives any maximum of the density on a bond between two like atoms of a non-metal or metalloid to those atoms.", "The values leave out spin–orbit coupling.", "The remaining notes are on the crystal's structure and ground state.", "The gap of a halide in r²SCAN+rVV10 is typically 25 to 35% too narrow, by our tests."], "structure": {"cell": {"a": 8.29, "c": 22.859}, "sites": [["Cs", "3a", 0, 0, 0], ["Sc", "3a", 0, 0, 0.4889], ["In", "3a", 0, 0, 0.3029], ["In", "3a", 0, 0, 0.8241], ["I", "9b", 0.0534, 0.7475, 0.4116], ["I", "9b", 0.0592, 0.3704, 0.2266]], "relaxed_in": "r²SCAN+rVV10", "starting_structure": "a calculated one from the Alexandria database"}, "values": {"mean_charges_e": {"Cs": 0.84, "Sc": 1.8, "In": 0.64, "I": -0.65}, "mean_basin_volumes_Å3": {"Cs": 42.1, "Sc": 11.7, "In": 31.4, "I": 53.1}}, "ground_state": {"method": "r²SCAN+rVV10", "program": "our DFT code", "energy_above_hull_meV_per_atom": 89, "magnetic_order": "none"}, "notes_on_the_results": {"notes": ["The basins leave out 4% of the cell, where the density is under 0.001 electrons per bohr³."]}, "run_times": {"this_property": ["Our DFT code, r²SCAN+rVV10 single point with Bader charges (10 atoms, 98 k-points): 61 s on 4 vCPUs (Intel Xeon)."]}}